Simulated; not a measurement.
{"formula": "Ca2La3Rh2", "space_group": "C2/m", "property": "optical response and colour of a metal", "method": {"name": "r²SCAN", "program": "dft", "known_error": "In our tests on 21 metals, its reflectance near 633 nm missed the measured one by 4 percentage points in the median, but by 19 to 28 in copper, TiN and AuAl₂, and in an earlier test by 38 in VN."}, "notes": ["The spectrum is that of independent particles, without local fields or spin–orbit coupling. The free electrons' damping isn't calculated, but taken as 0.1 eV. The transitions between bands are smeared by 0.1 eV, and their lifetimes, which would smooth peaks and dips, are left out.", "A reflectance is a flat surface's at normal incidence, and the colour is that of its mirror reflection in daylight. They and ε are means over polarisations. The film is free-standing and has that mean ε, and the sunlight is AM1.5G. The sphere is far smaller than the wavelength, and a value for a range is a mean over photon energy.", "r²SCAN misplaces the f levels of La, so the transitions from or to them are unreliable.", "The lowest plasmon is taken as the first energy at which ε₁ rises through zero with an ε₂ under 2, or under 5 if that zero is sharp. The strongest peak of energy loss can lie far higher. Over 8 eV ε₁ often grazes zero, so the plasmon can be many eV wide, and another zero could have counted. Its energy hasn't been tested against measurement."], "structure": {"cell": {"a": 12.95, "b": 3.954, "c": 9.496, "beta": 118.68}, "sites": [["Ca", "4i", 0.3222, 0, 0.1944], ["La", "2a", 0, 0, 0], ["La", "4i", 0.1162, 0, 0.4285], ["Rh", "4i", 0.331, 0, 0.7429]], "relaxed_in": "r²SCAN", "starting_structure": "a calculated one from the Alexandria database"}, "values": {"unscreened_plasma_energy_of_free_electrons_eV": 2.39, "least_unscreened_plasma_energy_over_polarisations_eV": 1.8, "polarisation_of_plasmon_and_onset": "in the direction in which the crystal conducts best", "lowest_plasmon_eV": 10.29, "interband_onset_eV": null, "reflectance_percent": {"450 nm": 47, "550 nm": 49, "633 nm": 55, "650 nm": 56}, "permittivity_at_633_nm": {"ε1": -3.7, "ε2": 14}, "interband_ε2": {"0.5 eV": 68, "0.75 eV": 38, "1 eV": 36, "1.25 eV": 31, "1.5 eV": 23, "2 eV": 14, "3 eV": 11, "5 eV": 5.5}, "plasmonic_quality_−ε1/ε2_at_633_nm": 0.26, "colour_CIELAB": {"L*": 76, "a*": 3, "b*": 3, "C*": 4}, "sunlight_absorbed_by_an_opaque_piece_percent": 43, "daylight_through_a_10_nm_film_percent": 33, "width_of_hyperbolic_range_eV": 0.0, "absorption_of_a_small_sphere_in_water_um2_per_um3": {"400 to 700 nm": 21, "700 to 1350 nm": 5.7}, "mean_interband_ε2_from_800_to_2500_nm": 36}, "ground_state": {"method": "r²SCAN", "program": "dft", "energy_above_hull_meV_per_atom": 30, "magnetic_order": "none"}, "notes_on_the_results": {"notes": ["The free electrons' plasma energy is 2.39 eV (3.0 along b, 2.3 at 15° from c and 1.8 at 14° from a). The plasmon is given for light polarised in the direction in which the crystal conducts best. With the transitions between bands, the lowest plasmon lies at 10.29 eV, where that polarisation's ε₁ rises through zero and ε₂, with the free electrons' part, is 0.55.", "For light polarised in the direction in which the crystal conducts best, the ε₂ of the transitions between bands is already over 1 at 0.3 eV, the lowest energy that is looked at, so no onset is given. A clear window, in which it stays under 1 just above the plasmon, is looked for only where the plasmon lies under 5 eV.", "At 633 nm, depending on the polarisation, the reflectance runs from 49 to 59%, a contrast of 10 points.", "The absorption of a small sphere of it in water has no strong, clear peak between 0.5 and 5 eV, but rises to 95 μm² per μm³ by 5 eV. The sphere's plasmon needs ε₁ near −3.5 and a small ε₂.", "From 0.57 eV to 1.17 eV, ε₁ is negative for one polarisation and positive for another, and that is the widest of several such stretches. But to count as hyperbolic it has to be larger in size than ε₂ in both, and no such range is 0.05 eV wide. Within that stretch it comes nearest at 0.72 eV, where ε is −12 + 40i along b and 11 + 38i at 58° from a."]}, "run_times": {"this_property": ["r²SCAN single point with independent-particle optics (7 atoms, 288 k-points, 159 bands, k·p interpolation between the k-points): 2.5 min on 4 vCPUs (AMD EPYC)."]}}